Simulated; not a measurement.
{"title": "A matched pair for the selective deposition of Ru: Ru(tmm)(CO)₃, with FC₆H₄NH₂ as the inhibitor, on Ru(0001) and on Si₃N₄", "precursor": "Ru(tmm)(CO)₃ [tricarbonyl(trimethylenemethane)ruthenium]", "inhibitor": "FC₆H₄NH₂ [4-fluoroaniline]", "method": "Plane-wave PAW DFT, on periodic slabs. Learned potentials quenched any glass and proposed the poses and paths, and r²SCAN+rVV10 refined the lowest, so it gives the structures, bond lengths and charges. The other functionals' energies are single points on those structures, with hybrids only where the slab has a gap. A lower pose or path may exist, and only a few sorts of first reaction were searched. On a layer those were up to three sorts at what is left of the surface, and one attack on the inhibitor.", "known_errors": "Such calculations failed our test of whether they predict a measured selectivity. A kinetic rule, which we fixed beforehand, turned their energies into a call of growth on one surface, on the other, or with no selectivity. It was right for 22 of 50 published cases (44%), where always saying “no selectivity” is right for 25. Of the 25 selective cases it got 6 and had 3 backwards, and it called 9 of the other 25 selective. Where all the functionals agreed it was right for 19 of 38. On 24 further cases it got 11, as does that same guess. This tests the slabs, the energies and that rule together, and says nothing of any one energy's accuracy. The simpler comparisons of rates that are given here weren't tested themselves, and neither they nor the methods' agreement should be read as a forecast of whether or where a film grows. Each surface is one small, ideal patch, which is taken to stay as it is. A rate is that of the most reactive site that was found, however scarce, so a face with few such sites can seem as reactive as one with many. Steps, grain boundaries, dirt, later reactions, the precursor's decomposition in the gas and the growth of nuclei are left out, so a ratio of first steps' rates isn't a film's selectivity. This method's transition states missed our check against measurements: r²SCAN+rVV10 put 18 of 19, mostly of small molecules on silicon and metals, lower against the gas than experiments do, and was off by 0.38 eV on average (76% of their mean size, or 3.7 decades in a rate at 250 °C), and rev-vdW-DF2 by 0.30 eV (59%). A second check judged r²SCAN+rVV10's mean errors by pass marks that we fixed beforehand. Its measurements are mostly of small molecules, and its desorptions mostly of weakly bound ones, near 200 K. The 55 free-energy barriers to desorption from metals were 22% off, mostly too high, which passes, but is no better than guessing one value for all (rev-vdW-DF2 was 30% off, mostly too low, and misses). Without Au and Ag r²SCAN+rVV10's error is 32%, which would miss. The 31 on bare oxides and graphite were 18% off, which passes (rev-vdW-DF2 was 29% off, and misses). The 20 prefactors of desorption were 1.5 decades off, mostly too high, which only just passes, but is no better than guessing one value for all. The 16 free-energy barriers to a first reaction on metals were 26% off, mostly too low, which misses (rev-vdW-DF2 was 26% off, mostly too low, and misses). The 14 free-energy barriers to a layer's decomposition on metals were 51% off, mostly too high, which misses, and is no better than guessing one value for all (rev-vdW-DF2 was 50% off, and misses). The worst was four times too high, in a perfect layer that left its fragments no free site, and 3 more layers gave no value. The 10 chances that a precursor reacts at a collision were 4.2 decades off, too high in 8, which misses, and is no better than guessing one value for all (rev-vdW-DF2 was 4.0 decades off, too high in 8, and misses). About half of those references are our estimates from the dose that saturates a face, whereas the calculation is for its best site. The 12 chances that H₂ or CH₄ reacts at a collision with a metal were 1.6 decades off, too high in 12, which passes (rev-vdW-DF2 was 1.0 decades off, too high in 10, and passes). The 43 full layers' densities were 27% off, which misses. On metals the outcome was right for 42 of 43 molecules that react on heating, and 18 of 27 that leave whole, which misses. Another 5 of its slowest cases hadn't ended. No rate was checked for a precursor of Mo, Ru or Hf, on a native oxide, or for any precursor on a layer. The Si₃N₄ slab isn't in its lowest form. The values here count from the slab as it was prepared, unless they say otherwise.", "definitions": "Energies are electronic ones, in eV, with no zero-point term. A binding energy, a top and a reaction energy count from the surface and the molecule apart, and are negative where they lie lower. A reaction's top is its highest saddle, or what stands in for one, and its products may lie higher still. Its barrier is that top above the whole molecule's bound state, as it's given. No barrier was searched between that state and the gas or a path's start, so the desorption barrier is taken as the binding's size. A reaction's values are those of the site where its path was followed, and its product may lie lower at another. A table of the fastest reaction's rates takes each method's own fastest at each temperature. But on a layer each reaction's way in from the gas was followed too, and gives the top where it's the harder step. A star marks what is bound to the surface, and ·H a molecule or ligand that has taken up a hydrogen.", "rates": {"about": "Rates are by transition-state theory, from each named method's energies on r²SCAN+rVV10's structures, with a value for each temperature. The spread is the range of the methods' logarithms. rev-vdW-DF2 and optB88-vdW are close kin, so their agreement shows little. Gases are ideal, with their translation, rigid rotation, symmetry number and spin. Calculated vibrations are r²SCAN+rVV10's harmonic ones, of the whole molecule and of the surface's light atoms that it engages. A small imaginary one counts as real, and any under 50 cm⁻¹ is raised to that. Estimated vibrations come from a rule of ours, which turns a gas's rigid motions into soft vibrations and is fitted to calculated ones, so their prefactors are only typical ones. On 919 calculated states, most of them outside that fit, it misses the free energy's thermal part by 12% on average (about 13-fold in a rate at 280 °C), and by far more with bulky ligands, so it's shifted to match a like calculated state where there is one. For a bulky precursor that is bonded or reacting on an insulator's layer, that shift instead comes from fits of ours to how tightly its structure is held, made on about 4,000 calculated states. With each face left out in turn, they miss those states' thermal part by 5% on average (about threefold in a rate at 250 °C). They're less sure in the most crowded states, and at a top that is no saddle. On a conductor's layer the same fits are used, and are less sure, since they were made on insulators. They're corrected there by half of their mean miss on the clean face, for that precursor or else for others. Every site is taken to cover 0.2 nm², to match the calculated one, to ignore its neighbours and to trap each molecule that strikes it while it's empty. Desorption follows from that by detailed balance. “At once” marks a constant over kT/h, about 10¹³ s⁻¹, where this theory fails and no spread is given. A reaction's rate is how fast an unreacted site is converted for good, if that were its only reaction. A product can fall back until its by-product leaves, or until a further step uses it up, which is assumed to take a second. Only the time that a site spends unreacted is counted, unless a reaction's note says otherwise, so a rate can exceed that step's. An H atom that splits off an arriving molecule on a metal is assumed not to return. The rate includes the wait for a molecule, so it can't exceed the collisions, and methods that all reach that limit may still differ on the barrier. Tunnelling, other conformers and a weakly bound molecule's free gliding are left out, so the spread isn't the whole error. These are single steps on an ideal face, and not rates of growth.", "celsius": [150, 250, 350], "pressures_Pa": {"precursor": 10, "inhibitor": 100}}, "surfaces": {"Ru(0001)": {"is": "bare Ru(0001)", "work_function_eV": {"r²SCAN+rVV10": 5.15}}, "Si₃N₄": {"is": "amorphous Si₃N₄ with 4.3 NH₂ and 4.3 NH per nm²", "note": "This is one patch of 1.2 nm² of one glass, whose sites differ from each other and from other patches'. Its top has tetrahedra that share an edge, which may be unusually reactive.", "slab's_band_edges_from_the_vacuum_eV": {"r²SCAN+rVV10": {"highest_filled": -4.53, "lowest_empty": -0.76}, "HSE06-D3(BJ)": {"highest_filled": -5.15, "lowest_empty": -0.75}}}}, "precursor_on_the_clean_surfaces": {"Ru(0001)": {"cell": "1.01 nm², 64 atoms before the gas, 3×3 k-points and 540 eV", "doubts": ["Some of these results are doubtful; see the notes after them."], "whole_molecule": {"held_by": "10 bonds between its C and the face's Ru, 3 bonds between its Ru and the face's Ru and 1 bond between its O and the face's Ru", "shortest_distances_Å": {"its C to the face's Ru": 2.0, "its Ru to the face's Ru": 2.66, "its O to the face's Ru": 2.19}, "its_most_stretched_bond": "Ru–C, by 61%", "bader_charge_of_the_bound_molecule_e": -1.39, "binding_energy_eV": {"r²SCAN+rVV10": -4.17, "rev-vdW-DF2": -3.54, "optB88-vdW": -3.2, "spread": "0.97 eV (23%)"}, "vibrations": "calculated", "desorption": {"log10_prefactor_per_second_at_250_C": 18.9, "log10_rate_constant_per_second": {"r²SCAN+rVV10": [-32.3, -22.5, -15.8], "rev-vdW-DF2": [-24.7, -16.3, -10.7], "optB88-vdW": [-20.7, -13.1, -8.0], "spread": [11.6, 9.4, 7.8]}}}, "fastest_reaction_by_r²SCAN+rVV10_at_250_C": {"equation": "Ru(tmm)(CO)₃ → C₇H₅O₃Ru* + H*, by C–H scission", "doubts": ["Its top is the highest structure on the lowest way through all that DFT's search calculated, and may be no true saddle.", "Some of these results are doubtful; see the notes after them."], "sort": "scission of one of its C–H bonds", "lengths_at_its_top_Å": {"C–H, parting": 1.57}, "bader_charge_of_the_gas's_atoms_at_its_end_e": -1.74, "reaction_energy_eV": {"r²SCAN+rVV10": -4.55, "rev-vdW-DF2": -3.88, "optB88-vdW": -3.49, "spread": "1.06 eV (23%)"}, "vibrations": "calculated", "log10_prefactor_per_second_at_250_C": 13.1, "notes_on_the_results": {"doubts": ["An approximate top stands in for its transition state, so its rate is rough."]}}, "other_reactions": [{"equation": "Ru(tmm)(CO)₃ → Ru(tmm)(CO)₂* + CO*", "doubts": ["Some of these results are doubtful; see the notes after them."], "r²SCAN+rVV10": {"reaction_energy_eV": -4.26}, "notes_on_the_results": {"doubts": ["At 250 °C its product mostly falls back.", "Its top has no imaginary vibration among the atoms that were moved, so it's very flat, or needs more of the face to move.", "Its reaction energy is that of a lower form of the product, to which no way was calculated."]}}], "notes_on_the_results": {"doubts": ["The bound molecule has a bond far longer than in the gas (Ru–C, by 61%), so it's only loosely called whole. Its binding, and the barriers that count from it, are those of a molecule that has already opened or partly come apart."]}}, "Si₃N₄": {"cell": "1.16 nm², 105 atoms before the gas, 1×1 k-points and 540 eV", "whole_molecule": {"held_by": "no bond or hydrogen bond, going by distances", "shortest_distances_Å": {"its H to the face's N": 2.42}, "bader_charge_of_the_bound_molecule_e": -0.03, "binding_energy_eV": {"r²SCAN+rVV10": -0.68, "rev-vdW-DF2": -0.58, "optB88-vdW": -0.78, "HSE06-D3(BJ)": -0.76, "ωB97M-V": -0.72, "spread": "0.20 eV (29%)"}, "vibrations": "calculated", "desorption": {"log10_prefactor_per_second_at_250_C": 17.0, "log10_rate_constant_per_second": {"r²SCAN+rVV10": [10.3, 11.6, 12.4], "rev-vdW-DF2": [11.5, 12.6, "at once"], "optB88-vdW": [9.1, 10.6, 11.7], "HSE06-D3(BJ)": [9.3, 10.8, 11.8], "ωB97M-V": [9.8, 11.2, 12.1], "spread": [2.4, 2.0, null]}}}, "fastest_reaction_by_r²SCAN+rVV10_at_250_C": {"equation": "Ru(tmm)(CO)₃ → Ru(tmm)(CO)₂* + CO", "sort": "loss of its CO to the gas", "lengths_at_its_top_Å": {"Ru–C, parting": 2.59, "Ru–N, forming": 2.79}, "reaction_energy_with_the_by_product_in_the_gas_eV": {"r²SCAN+rVV10": 0.4, "rev-vdW-DF2": 0.5, "optB88-vdW": 0.27, "HSE06-D3(BJ)": 0.17, "ωB97M-V": 0.06, "spread": "0.44 eV (110%)"}, "desorption_barrier_of_the_by_product_eV": {"r²SCAN+rVV10": 0.23, "rev-vdW-DF2": 0.2, "optB88-vdW": 0.27, "HSE06-D3(BJ)": 0.23, "ωB97M-V": 0.22, "spread": "0.07 eV (30%)"}, "vibrations": "calculated", "log10_prefactor_per_second_at_250_C": 13.0}, "other_reactions": [{"equation": "N–H* + Ru(tmm)(CO)₃ → N–Ru(CO)₃(tmm·H)*", "doubts": ["Some of these results are doubtful; see the notes after them."], "r²SCAN+rVV10": {"reaction_energy_eV": -0.41}, "notes_on_the_results": {"doubts": ["At 250 °C its product mostly falls back.", "Its saddle is very loose, or another motion's.", "Its reaction energy is that of a lower form of the product, to which no way was calculated."]}}, {"equation": "Ru(tmm)(CO)₃ → RuC₇H₆O₃(NH₂)*, with what it took from the face in brackets", "r²SCAN+rVV10": {"reaction_energy_eV": -0.61}}]}}, "inhibitor_on_the_clean_surfaces": {"Ru(0001)": {"cell": "1.01 nm², 64 atoms before the gas, 3×3 k-points and 570 eV", "whole_molecule": {"held_by": "5 bonds between its C and the face's Ru and 1 bond between its N and the face's Ru", "shortest_distances_Å": {"its C to the face's Ru": 2.09, "its N to the face's Ru": 2.22}, "its_most_stretched_bond": "C–C, by 5%", "bader_charge_of_the_bound_molecule_e": -0.41, "binding_energy_eV": {"r²SCAN+rVV10": -3.35, "rev-vdW-DF2": -2.9, "optB88-vdW": -2.62, "spread": "0.73 eV (22%)"}, "vibrations": "calculated", "desorption": {"log10_prefactor_per_second_at_250_C": 19.1, "log10_rate_constant_per_second": {"r²SCAN+rVV10": [-20.7, -13.1, -7.9], "rev-vdW-DF2": [-15.3, -8.7, -4.3], "optB88-vdW": [-12.1, -6.1, -2.1], "spread": [8.6, 7.0, 5.8]}}}, "fastest_reaction_by_r²SCAN+rVV10_at_250_C": {"equation": "FC₆H₄NH₂ → C₆H₅FN* + H*, by C–H scission", "doubts": ["Some of these results are doubtful; see the notes after them."], "sort": "scission of one of its C–H bonds", "lengths_at_its_top_Å": {"C–H, parting": 1.66}, "bader_charge_of_the_gas's_atoms_at_its_end_e": -0.89, "vibrations": "calculated", "log10_prefactor_per_second_at_250_C": 13.2, "notes_on_the_results": {"doubts": ["By r²SCAN+rVV10 at 250 °C its H could return within a second, so its rate holds only if that H is carried off."]}}, "other_reactions": [{"equation": "FC₆H₄NH₂ → C₆H₅FN* + H*, by N–H scission", "doubts": ["Some of these results are doubtful; see the notes after them."], "notes_on_the_results": {"doubts": ["Its reaction energy is that of a lower form of the product, to which no way was calculated."]}}]}, "Si₃N₄": {"cell": "1.16 nm², 105 atoms before the gas, 1×1 k-points and 570 eV", "whole_molecule": {"held_by": "2 hydrogen bonds between its H and the face's N", "shortest_distances_Å": {"its H to the face's N": 2.08}, "bader_charge_of_the_bound_molecule_e": -0.03, "binding_energy_eV": {"r²SCAN+rVV10": -0.89, "rev-vdW-DF2": -0.84, "optB88-vdW": -1.01, "HSE06-D3(BJ)": -0.99, "ωB97M-V": -0.91, "spread": "0.17 eV (19%)"}, "vibrations": "calculated", "desorption": {"log10_prefactor_per_second_at_250_C": 17.6, "log10_rate_constant_per_second": {"r²SCAN+rVV10": [8.2, 10.0, 11.2], "rev-vdW-DF2": [8.9, 10.5, 11.7], "optB88-vdW": [6.8, 8.9, 10.3], "HSE06-D3(BJ)": [7.0, 9.1, 10.4], "ωB97M-V": [8.0, 9.9, 11.1], "spread": [2.1, 1.6, 1.4]}}}, "fastest_reaction_by_r²SCAN+rVV10_at_250_C": {"equation": "FC₆H₄NH₂ → C₆H₅FN* + H*, by N–H scission, opening one of the face's Si–N bonds", "doubts": ["Some of these results are doubtful; see the notes after them."], "sort": "scission of its N–H bond", "lengths_at_its_top_Å": {"N–H, parting": 1.36, "N–Si, parting": 1.89, "H–N, forming": 1.26, "N–Si, forming": 2.04}, "bader_charge_of_the_gas's_atoms_at_its_end_e": -0.46, "vibrations": "calculated", "log10_prefactor_per_second_at_250_C": 12.1, "notes_on_the_results": {"doubts": ["Another proposed path, which might be lower, came to nothing in DFT."]}}, "other_reactions": [{"equation": "NH₂* + FC₆H₄NH₂ → C₆H₅FN* + NH₃", "r²SCAN+rVV10": {"reaction_energy_with_the_by_product_in_the_gas_eV": -0.26}}]}}, "inhibitor_layers": {"Ru(0001)": {"form": "a layer of C₆H₅NF from FC₆H₄NH₂, held by C–Ru and N–Ru bonds (FC₆H₄NH₂ → C₆H₅NF* + ½ H₂)", "molecules_in_the_cell": 4, "molecules_per_nm2": 2.5, "height_Å": 3.8, "bonds_to_the_face": {"N–Ru": {"for_each_molecule": 1.2, "mean_Å": 2.14}, "C–Ru": {"for_each_molecule": 4.2, "mean_Å": 2.29}}, "share_of_the_face_hidden_from_above": 0.88, "widest_opening_from_above_Å": 2.0, "widest_opening_with_one_missing_Å": 4.0, "energy_of_adding_the_first_eV": {"r²SCAN+rVV10": -2.64, "rev-vdW-DF2": -2.26, "optB88-vdW": -2.05, "spread": "0.59 eV (22%)"}}, "Si₃N₄": {"no_layer": "No layer was built, since by r²SCAN+rVV10 the whole molecule leaves within a second even at 100 °C, and no reaction that was found would leave a lasting product within an hour at 1 kPa and up to 400 °C."}}, "precursor_on_a_full_layer": {"Ru(0001)": {"whole_molecule": {"held_by": "no bond or hydrogen bond, going by distances", "shortest_distances_Å": {"its H to an inhibitor's F": 2.42}, "height_of_its_Ru_above_the_undisturbed_layer's_highest_heavy_atom_Å": -0.4, "bader_charge_of_the_bound_molecule_e": -0.01, "binding_energy_eV": {"r²SCAN+rVV10": -0.71, "rev-vdW-DF2": -0.56, "optB88-vdW": -0.79, "spread": "0.23 eV (32%)"}, "vibrations": "estimated", "desorption": {"log10_prefactor_per_second_at_250_C": 17.6, "log10_rate_constant_per_second": {"r²SCAN+rVV10": [10.4, 11.8, 12.7], "rev-vdW-DF2": [12.2, "at once", "at once"], "optB88-vdW": [9.4, 11.0, 12.0], "spread": [2.8, null, null]}}}, "fastest_reaction_by_r²SCAN+rVV10_at_250_C": {"equation": "Ru(tmm)(CO)₃ → C₇H₅O₃Ru* + H*, by C–H scission", "doubts": ["Some of these results are doubtful; see the notes after them."], "sort": "scission of one of its C–H bonds", "lengths_at_its_top_Å": {"C–H, parting": 1.53}, "reaction_energy_eV": {"r²SCAN+rVV10": 0.13, "rev-vdW-DF2": 0.42, "optB88-vdW": 0.31, "spread": "0.29 eV (223%)"}, "vibrations": "estimated", "log10_prefactor_per_second_at_250_C": 11.2, "notes_on_the_results": {"doubts": ["By r²SCAN+rVV10 at 250 °C its H could return within a second, so its rate holds only if that H is carried off."]}}, "other_reactions": [{"equation": "[C₆H₅FN]* + Ru(tmm)(CO)₃ → [C₆H₅FN]Ru(tmm)(CO)₂* + CO, where the inhibitor's group is in square brackets", "doubts": ["Some of these results are doubtful; see the notes after them."], "r²SCAN+rVV10": {"reaction_energy_with_the_by_product_in_the_gas_eV": 0.68}, "notes_on_the_results": {"doubts": ["Its saddle wasn't followed down to the reactants and the products."]}}]}}, "precursor_on_a_layer_with_one_molecule_missing": {"Ru(0001)": {"whole_molecule": {"held_by": "bonding of its C to the face's Ru", "shortest_distances_Å": {"its C to the face's Ru": 2.44}, "height_of_its_Ru_above_the_undisturbed_layer's_highest_heavy_atom_Å": 1.3, "bader_charge_of_the_bound_molecule_e": -0.12, "binding_energy_eV": {"r²SCAN+rVV10": -0.56, "rev-vdW-DF2": -0.21, "optB88-vdW": -0.26, "spread": "0.35 eV (63%)"}, "vibrations": "estimated", "desorption": {"log10_prefactor_per_second_at_250_C": 18.1, "log10_rate_constant_per_second": {"r²SCAN+rVV10": [11.6, 12.9, "at once"], "rev-vdW-DF2": ["at once", "at once", "at once"], "optB88-vdW": ["at once", "at once", "at once"]}}}, "notes_on_the_results": {"doubts": ["The whole precursor binds more strongly once it has entered between the inhibitors, which is listed as a reaction."]}}}, "comparison": {"about": "These are calculated steps on ideal slabs, and no forecast of whether or where a film grows, even where the methods agree. A rule that we built on such steps called 22 of 50 published cases of selective deposition rightly (44%), where always saying “no selectivity” gets 25. What follows comes from the same states as the rates above. The precursor's uptake is how often an empty site gains it for at least a second. Where the bound molecule stays that long, every collision is assumed to count, less any that a calculated saddle before that state turns back. Otherwise it's the collisions times the chance of its likeliest reaction that leaves its central atom there. It has a range where a product can fall back or carry that atom off, or where the whole molecule, if it ignored its neighbours, would fill most sites but leaves within a second, as the further step that uses that state up takes a second or no time. Where r²SCAN+rVV10 has a by-product leave within that second, its calculated exit is the further step, and gives no range. By our own criterion the inhibitor stays where a lone molecule takes the layer's form within 100 s at 100 Pa, and then can't return to the gas within a second. A form that loses an H to a metal, or an acidic one to a bare metallic nitride's N or a metal's adsorbed O (whose hop to the metal is assumed), stays instead unless it's over 0.2 eV uphill in free energy, with that H adsorbed or gone as H₂ at 0.1 Pa, and always where we lack the H's energy. The layer is then taken to be complete, unless heat removes one of its molecules, or takes one over the top of a scission on a metal (other than a β hydrogen's), within a second, which may only thin it, and the precursor then has no rate. Nor has it where a form that wouldn't last crosses such a top, or loses one of two fragments other than H, sooner than it returns to the gas. Otherwise, where no form stays the surface is taken to be clean, though a few molecules may still break there, and where only another form does, whose layer wasn't calculated, the precursor has no rate. A layer is full by our own cut-off on what a further molecule gains, and a missing molecule's site is as it was before the inhibitor came. Further bonds, cross-links and reactions of a molecule's leftover ligands are left out, and only a few sorts of loss were searched. A form that has given off a by-product is assumed not to return, though on a hydroxylated oxide it might, by taking a neighbouring OH's proton.", "the_inhibitor's_fate": {"Ru(0001)": {"note": "These leave out its decomposition, which has no calculated rate.", "r²SCAN+rVV10": ["stays unless it decomposes", "stays unless it decomposes", "stays unless it decomposes"], "rev-vdW-DF2": ["stays unless it decomposes", "stays unless it decomposes", "stays unless it decomposes"], "optB88-vdW": ["stays unless it decomposes", "stays unless it decomposes", "stays unless it decomposes"]}, "Si₃N₄": {"r²SCAN+rVV10": ["reacts too slowly to stay", "reacts too slowly to stay", "reacts too slowly to stay"], "rev-vdW-DF2": ["reacts too slowly to stay", "reacts too slowly to stay", "reacts too slowly to stay"], "optB88-vdW": ["reacts too slowly to stay", "reacts too slowly to stay", "reacts too slowly to stay"], "HSE06-D3(BJ)": ["reacts too slowly to stay", "reacts too slowly to stay", "reacts too slowly to stay"], "ωB97M-V": ["reacts too slowly to stay", "reacts too slowly to stay", "reacts too slowly to stay"]}}, "log10_of_the_precursor's_uptake_on_Ru(0001)_over_that_on_Si₃N₄": {"without the inhibitor": {"r²SCAN+rVV10": ["9.8 to 14.6", "8.8 to 13.8", "8.1 to 12.2"], "rev-vdW-DF2": ["10.0 to 16.0", "8.9 to 14.4", "8.2 to 12.8"], "optB88-vdW": ["6.9 to 13.1", "6.4 to 11.8", "6.1 to 10.5"], "spread": [3.1, 2.6, 2.3]}}, "at_250_C": {"the inhibitor": "By r²SCAN+rVV10, on Ru(0001) the inhibitor stays unless it decomposes, and on Si₃N₄ it reacts too slowly to stay. On Ru(0001) no rate is given for the layer's loss by heat or H₂. The film's own surface is like Ru(0001), so in this model further doses of the inhibitor would fare on the film as they do there.", "without the inhibitor": "By r²SCAN+rVV10, on Ru(0001) the precursor binds by 4.2 eV and stays, and is assumed to be taken up at every collision, which is an upper limit, as any barrier on its way in is left out. On Ru(0001) its bound state already has a bond far longer than in the gas, and so is partly reacted. On Si₃N₄ the precursor is taken up by reacting (Ru(tmm)(CO)₃ → Ru(tmm)(CO)₂* + CO), at about 10^-10 s⁻¹, or at about 10^-5 s⁻¹ if the product of another path (N–H* + Ru(tmm)(CO)₃ → N–Ru(CO)₃(tmm·H)*), which can fall back, is used up at once. Its calculated uptake is at least tenfold faster on Ru(0001) by all 3 methods."}}, "run_times": {"about": "Measured hours of all the calculations that this pair draws on, most of which other records share. A card is a GPU.", "programs": ["dft", "dft", "PET-MAD-S 1.6.0", "simple-dftd3 1.7"], "r²SCAN+rVV10": {"core_hours": 1659.48}, "rev-vdW-DF2": {"core_hours": 316.32}, "optB88-vdW": {"core_hours": 346.72}, "HSE06-D3(BJ)": {"core_hours": 12.8, "card_hours": 0.06}, "ωB97M-V": {"core_hours": 58.82, "card_hours": 0.11}, "searches, and other runs": {"core_hours": 448.22, "card_hours": 0.26}}}